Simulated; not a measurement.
{"formula": "Li6AsS5I", "space_group": "Cc", "property": "dielectric response", "method": {"name": "r²SCAN perturbation theory, at 0 K", "program": "dft", "known_error": "In our tests against measurements, in r²SCAN, electronic permittivities of main-group and closed-shell compounds were typically 4% too high (65 crystals), and static ones under 20 were 4% off (85, mostly measured at room temperature)."}, "notes": ["The indices and the reflectance, at normal incidence, hold well below the gap and above the vibrations, and the polarisability is by Clausius and Mossotti's relation. A single permittivity is a mean over directions, and the single index and the reflectance follow from the mean electronic permittivity. The principal indices are listed lowest first, and the birefringence is their spread.", "Tensors have x along a and y in the plane of a and b, and a Born tensor is that of the atom at its site's listed position, with a row for each direction of the field. An element's sites are numbered in the structure's order.", "The listed frequencies are harmonic, at Γ and transverse, with each degenerate set given once. Stability away from Γ wasn't calculated.", "The static permittivity is for a cell that keeps its shape, so it leaves out any part from a piezoelectric strain.", "The values leave out spin–orbit coupling.", "The remaining notes are on the crystal's structure and ground state.", "The gap in r²SCAN is typically 20 to 30% too narrow, by our tests.", "With spin–orbit coupling a gap in r²SCAN is usually too narrow, so it needn't be nearer the real one than the gap without."], "caution": "The crystal's structure or ground state is in some doubt; see the notes after the results.", "values": {"static_permittivity": 7.73, "electronic_permittivity": 3.98, "ionic_permittivity": 3.74, "refractive_index": 2.0, "principal_refractive_indices": [1.987, 1.993, 2.008], "birefringence": 0.021, "reflectance_below_the_gap": 0.111, "electronic_polarisability_Å3_per_formula_unit": 32.0, "static_permittivity_tensor": [[7.35, 0, -0.22], [0, 8.15, 0], [-0.22, 0, 7.69]], "electronic_permittivity_tensor": [[3.95, 0, -0.01], [0, 4.03, 0], [-0.01, 0, 3.97]], "born_charges_e": [{"site": "Li1", "mean": 1.03, "tensor": [[1.13, -0.11, -0.04], [-0.07, 1.04, -0.06], [0.02, -0.04, 0.92]]}, {"site": "Li2", "mean": 1.03, "tensor": [[1.11, -0.09, -0.01], [-0.06, 1.04, -0.09], [0, -0.03, 0.93]]}, {"site": "Li3", "mean": 1.05, "tensor": [[0.99, -0.03, 0.12], [-0.02, 1.05, 0], [0.15, 0.03, 1.11]]}, {"site": "Li4", "mean": 1.04, "tensor": [[0.87, 0, -0.04], [0.01, 1.17, -0.01], [0.03, 0, 1.09]]}, {"site": "Li5", "mean": 1.04, "tensor": [[0.97, 0, -0.06], [-0.05, 1.05, -0.1], [-0.09, -0.08, 1.1]]}, {"site": "Li6", "mean": 1.06, "tensor": [[1.14, -0.01, -0.04], [0.04, 0.96, -0.11], [-0.04, -0.13, 1.09]]}, {"site": "As", "mean": 2.62, "tensor": [[2.55, 0.03, 0.02], [-0.02, 2.72, -0.01], [-0.04, 0.01, 2.59]]}, {"site": "S1", "mean": -1.47, "tensor": [[-2.07, 0, -0.21], [0, -1.08, 0.09], [-0.21, 0.07, -1.27]]}, {"site": "S2", "mean": -1.8, "tensor": [[-1.76, 0, 0.04], [0.01, -1.9, 0.01], [0.03, 0.02, -1.75]]}, {"site": "S3", "mean": -1.47, "tensor": [[-1.32, -0.4, 0.2], [-0.41, -1.82, 0.32], [0.17, 0.32, -1.25]]}, {"site": "S4", "mean": -1.46, "tensor": [[-1.31, -0.4, 0.06], [-0.41, -1.83, 0.38], [0.04, 0.36, -1.24]]}, {"site": "S5", "mean": -1.48, "tensor": [[-1.16, -0.02, -0.04], [0, -1.14, -0.01], [-0.05, -0.01, -2.15]]}, {"site": "I", "mean": -1.19, "tensor": [[-1.13, 0.01, 0.02], [0.01, -1.26, -0.02], [0, -0.03, -1.18]]}], "infrared_active_frequencies_cm-1": [49, 50, 57, 65, 65, 72, 73, 74, 91, 96, 96, 99, 100, 108, 109, 122, 125, 131, 132, 135, 137, 140, 148, 153, 162, 169, 172, 182, 187, 195, 196, 208, 209, 212, 227, 228, 230, 246, 247, 258, 261, 263, 291, 297, 299, 302, 308, 318, 321, 330, 333, 347, 347, 349, 356, 376, 377, 385, 386, 387, 393, 403, 406, 408, 413, 417, 418, 424, 426, 433, 446, 455, 455, 474, 490], "permittivity_that_each_adds": [0.0, 0.0, 0.0, 0.04, 0.04, 0.12, 0.09, 0.1, 0.0, 0.04, 0.04, 0.0, 0.01, 0.02, 0.0, 0.04, 0.04, 0.08, 0.15, 0.08, 0.0, 0.0, 0.02, 0.01, 0.01, 0.01, 0.04, 0.15, 0.04, 0.03, 0.02, 0.11, 0.23, 0.1, 0.03, 0.1, 0.23, 0.17, 0.08, 0.09, 0.0, 0.07, 0.01, 0.05, 0.0, 0.0, 0.06, 0.05, 0.03, 0.03, 0.15, 0.2, 0.02, 0.17, 0.03, 0.0, 0.03, 0.0, 0.01, 0.0, 0.0, 0.01, 0.0, 0.01, 0.0, 0.04, 0.01, 0.01, 0.1, 0.15, 0.08, 0.02, 0.02, 0.01, 0.0], "other_optical_frequencies_cm-1": [], "highest_polar_longitudinal_frequency_cm-1": 490}, "structure": {"cell": {"a": 12.545, "b": 7.163, "c": 12.637, "beta": 108.96}, "sites": [["Li", "4a", 0, 0.0018, 0], ["Li", "4a", 0.0149, 0.4807, 0.4997], ["Li", "4a", 0.0173, 0.333, 0.2], ["Li", "4a", 0.1866, 0.249, 0.9214], ["Li", "4a", 0.2069, 0.01, 0.6928], ["Li", "4a", 0.2886, 0.4183, 0.1873], ["As", "4a", 0.2501, 0.2443, 0.4528], ["S", "4a", 0.067, 0.2352, 0.3941], ["S", "4a", 0.1232, 0.2519, 0.0802], ["S", "4a", 0.3036, 0.4925, 0.3855], ["S", "4a", 0.3125, 0.0025, 0.8926], ["S", "4a", 0.314, 0.2533, 0.6343], ["I", "4a", 0.0063, 0.2505, 0.6951]], "relaxed_in": "r²SCAN", "starting_structure": "a calculated one from the Materials Cloud three-dimensional crystals database, as copied in the data set Massive Atomic Diversity"}, "ground_state": {"method": "r²SCAN", "program": "dft", "energy_above_hull_meV_per_atom": 0, "magnetic_order": "none"}, "notes_on_the_results": {"notes": ["Of the 3.74 that the ions add to the mean permittivity, 0.23 comes from the vibration at 230 cm⁻¹ (kinetic energy 67% Li and 32% S). The lowest vibration that adds 0.1 or more is at 72 cm⁻¹ (66% I, 17% S and 15% As), and adds 0.12. The polar vibrations' mean frequency, weighted by what each adds and taken over inverse squares, is 163 cm⁻¹. That leaves out those under 72 cm⁻¹, which together add only 0.09.", "The lowest optical vibration's kinetic energy is 45% I, 32% S and 15% As, and the highest one's 84% Li and 12% S.", "The remaining notes are on the crystal's structure and ground state.", "The competing phase LiI in space group P6_3mc has its ions in tetrahedra, and isn't the usual form, which is rock salt."]}, "run_times": {"this_property": ["r²SCAN DFPT Γ-point phonons, permittivity and Born charges with their ground state (26 atoms, 32 k-points, further k-points of its own for the field's response): 2.9 min on 16 vCPUs (Intel Xeon)."]}}